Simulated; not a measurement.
{"fragment": "CH3C(CH3)NCCH3", "formula": "C5H9N", "face": "Ni₂Al₃(10-11)", "about": "Part of a network of reactions for the thermal atomic layer deposition of Ni2Al3 on itself. The slab was cut from the crystal at rev-vdW-DF2's lattice (a = 4.023, c = 4.895 Å), and is 8.5 Å thick, with its lowest 56% of atoms held and Al outermost. In rev-vdW-DF2 it had the lowest surface energy of 27 endings of 9 low-index faces that aren't polar, each in its smallest cell, at chemical potentials midway between those of the film's equilibria with its two neighbouring solids. In rev-vdW-DF2's tests of this slab with Cl, CO and an adatom, a finer k-mesh than the energies' moved an energy of adsorption by up to 0.01 eV (0.9%), a wider cell (where the site was the same) by 0.01 eV (0.9%), and more held layers by 0.04 eV (2.9%), where the percentages are of those energies' mean size.", "method": "Plane-wave PAW DFT. rev-vdW-DF2 made the structures and vibrations, from starts that learned potentials proposed, and r²SCAN+rVV10, optB88-vdW and RPBE are single points on those structures. optB88-vdW is close kin to rev-vdW-DF2, so their agreement shows little, and RPBE has no dispersion, so it binds large fragments too weakly. A star marks what is adsorbed. Each fragment is alone in its cell on a clean face, where a film that grows is crowded and rough. Energies are electronic, with no zero-point energy unless they say so. The slab is Al60Ni30, with its lowest 50 atoms held, in a cell of 1.21 nm² by 27.5 Å, with a dipole correction. Its k-mesh is 2×2 shifted for structures and 3×3 for energies, which are extrapolated from a Gaussian smearing of 0.2 eV. Each energy had a search for lower electronic states. rev-vdW-DF2's also tested for a magnet, and the other methods have spin only where it found one. Free molecules and solids were relaxed in rev-vdW-DF2 too, in cells and meshes of their own, and each method has one cutoff for them and the slab. Atoms count as bonded within 1.22 times the sum of their covalent radii plus 0.1 Å, and hollows of different stacking aren't told apart. Wavenumbers are with the slab held still, so by the reduced mass the stretch of a bond to one of its atoms is too low, by up to about half where that atom is much the lighter.", "search": "The learned potential PET-MAD relaxed 112 starts, which were made by docking it at random sites. It then tried 96 changes to the lowest. Another learned potential relaxed 144 more starts. DFT relaxed 4 of the proposed structures.", "known_errors": ["Against 9 binding energies of H, O and small molecules on Ru, Rh and Ir, derived from measurements, the mean absolute error was 0.33 eV (29% of the mean size) in rev-vdW-DF2, 0.49 (43%) in r²SCAN+rVV10, 0.33 (29%) in optB88-vdW and 0.29 (25%) in RPBE. In rev-vdW-DF2, all of them were too strong. RPBE's error is mostly that of NH₃ and two alkanes, which it binds too weakly or not at all. In rev-vdW-DF2, 7 differences between them of over 0.2 eV (0.61 on average) were 25% off, and 100% had the right sign. So rev-vdW-DF2 missed our pass mark (0.2 eV and 25%, with differences under 50% off and 85% right in sign). Trends between faces are barely tested. No measured case had a halogen, a precursor or a large ligand, or was on Mo or a compound.", "A random 75 early fragments were searched again, about three times as hard and from another seed. In rev-vdW-DF2 that found a state over 0.1 eV lower (3% of a mean formation energy) in 6 of them, by at most 0.8 eV. The larger ones among them had had about 50 to 65 starts on PET-MAD, where later ones have 112."], "first_starts_that_became_something_else_on_PET-MAD": {"CH3C(CH3)N* + CH3C*": 1}, "formation_energy_eV": {"reaction": "5 CH4(g) + NH3(g) → CH3C(CH3)NCCH3* + 7 H2(g)", "rev-vdW-DF2": 3.56, "r²SCAN+rVV10": 4.2, "optB88-vdW": 3.39, "RPBE": 5.36, "range": "1.97 eV, 48% of their mean size (0.81 eV without RPBE)", "signs": "agree"}, "in_rev-vdW-DF2": {"bonded": "C to 1 Al (×2); N to 1 Al", "bonds_to_the_slab_Å": {"C5–Al(s)": [2.03], "N6–Al(s)": [1.99], "C7–Al(s)": [2.18]}, "own_bonds_Å": {"C1–C5": 1.51, "C5–N6": 1.33, "N6–C7": 1.47, "C7–C8": 1.52, "C7–C12": 1.52}, "bader_charge_e": -1.62, "bader_charges_e": {"C1": 0.01, "C5": -0.06, "N6": -1.38, "C7": -0.16, "C8": 0.02, "C12": 0.01}, "work_function_eV": {"clean": 3.87, "with_it": 3.62}, "largest_move_of_a_slab_atom_Å": 0.35, "poses_and_their_eV_above_it_on_the_structures_mesh": [["C to 2 Al; N to 2 Al; C to 1 Al", -0.01], ["C to 1 Al (×2); N to 1 Al", 0.0], ["C to 2 Al; N to 2 Al; C to 1 Al", 0.06], ["C to 2 Al; N to 1 Al", 0.26]], "structure_Å": "C1 0.00 0.00 3.25; H2 0.35 -0.56 4.13; H3 0.62 0.90 3.12; H4 -1.02 0.37 3.45; C5 -0.07 -0.83 1.99; N6 0.56 -1.98 1.83; C7 1.92 -2.33 2.27; C8 2.66 -1.34 3.17; H9 2.30 -1.36 4.22; H10 2.62 -0.31 2.80; H11 3.73 -1.63 3.19; C12 1.99 -3.72 2.87; H13 3.03 -4.08 2.92; H14 1.40 -4.46 2.30; H15 1.59 -3.72 3.90; Al(s) -0.70 -0.14 0.19; Al(s) -0.01 -2.92 0.17; Al(s) 2.74 -2.19 0.25"}, "run_times": ["a search for a fragment's poses with the learned potential PET-MAD (105 atoms): 1,278 s on 16 vCPUs (Intel Xeon).", "relaxations with a learned potential, and not DFT (105 atoms): 28 s on one shared H100.", "rev-vdW-DF2 relaxation of a slab, 5 runs (90 to 105 atoms): 31 to 304 s each on 16 vCPUs (AMD EPYC, Intel Xeon).", "rev-vdW-DF2 single point on a slab, with a search for lower electronic states, 4 runs (90 to 105 atoms): 22 to 684 s each on 16 vCPUs (AMD EPYC, Intel Xeon).", "r²SCAN+rVV10 single point on a slab, with a search for lower electronic states, 2 runs (90 to 105 atoms): 151 to 209 s each on 16 vCPUs (AMD EPYC, Intel Xeon).", "optB88-vdW single point on a slab, with a search for lower electronic states, 2 runs (90 to 105 atoms): 50 to 123 s each on 16 vCPUs (AMD EPYC, Intel Xeon).", "RPBE single point on a slab, with a search for lower electronic states, 2 runs (90 to 105 atoms): 81 to 205 s each on 16 vCPUs (Intel Xeon).", "rev-vdW-DF2 force constants of an adsorbate by finite differences in the DFT code, 3 runs (105 atoms): 474 to 1,894 s each on 16 vCPUs (AMD EPYC, Intel Xeon)."]}